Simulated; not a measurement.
{"formula": "Hf2Te3", "space_group": "R-3", "property": "Bader charges", "method": {"name": "r²SCAN+rVV10, with Bader's analysis of the density", "program": "our DFT code", "known_error": "In our tests on over 100 crystals, our DFT code's and VASP's mean charges of an element differed by 0.01 e in the median, and by about 0.3 e at most, in perchlorates, where our DFT code's match a calculation with all the electrons."}, "notes": ["Sites are numbered by element in the order of the structure's list, and are given only where an element's atoms differ by 0.05 e or more.", "A Bader charge is not an oxidation state: in a salt it's usually smaller, and in an alloy it also counts how the atoms share the space.", "Our own script averages the atoms' charges, and gives any maximum of the density on a bond between two like atoms of a non-metal or metalloid to those atoms.", "Electrons between the atoms, as in an electride, count as an atom's unless the density has a maximum there.", "The values leave out spin–orbit coupling."], "values": {"mean_charges_e": {"Hf": 1.57, "Te": -1.05}, "charges_of_unlike_sites_e": {"Hf1": 1.47, "Hf2": 1.67, "Hf3": 1.57}, "mean_basin_volumes_Å3": {"Hf": 15.6, "Te": 35.6}}, "structure": {"cell": {"a": 6.965, "c": 19.687}, "sites": [["Hf", "3a", 0, 0, 0], ["Hf", "3b", 0, 0, 0.5], ["Hf", "6c", 0, 0, 0.1605], ["Te", "18f", 0.0022, 0.3486, 0.9213]], "relaxed_in": "r²SCAN+rVV10", "starting_structure": "a calculated one from the Materials Project"}, "ground_state": {"method": "r²SCAN+rVV10", "program": "our DFT code", "energy_above_hull_meV_per_atom": 11, "magnetic_order": "none"}, "run_times": {"this_property": ["Our DFT code, r²SCAN+rVV10 single point with Bader charges (10 atoms, 7×7×7 k-mesh): 21 s on 16 vCPUs (AMD EPYC)."]}}